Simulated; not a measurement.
{"formula": "NaAg2AsS4", "space_group": "I-42m", "property": "elastic stiffness", "method": {"name": "r²SCAN, from the stresses under strains of about 1% with the atoms relaxed, at 0 K", "program": "dft", "known_error": "In our tests of r²SCAN on semiconductors and insulators without moments, the bulk modulus was typically 6% from the measured one (167 crystals), and the shear modulus 4%, mostly too high (57)."}, "notes": ["The constants are the independent ones, in Voigt's notation, with x along a and y in the plane of a and b.", "The first three moduli are a polycrystal's, as Hill's means of Reuss's and Voigt's bounds, and they give the sound speeds and the Debye temperature. The hydrostatic bulk modulus is a single crystal's, in the limit of zero pressure. The minimum conductivity is Cahill's estimate of what vibrations alone would carry in the same solid fully disordered, at high temperature, and isn't the crystal's.", "An elastically stable crystal can still have unstable vibrations.", "The remaining notes are on the crystal's structure and ground state.", "r²SCAN puts Cu's and Ag's filled d levels too high, so such a compound's gap is typically 0.6 to 1.1 eV too narrow, and can close."], "structure": {"cell": {"a": 6.193, "c": 9.845}, "sites": [["Na", "2a", 0, 0, 0], ["Ag", "4d", 0, 0.5, 0.25], ["As", "2b", 0, 0, 0.5], ["S", "8i", 0.2064, 0.2064, 0.375]], "relaxed_in": "r²SCAN", "starting_structure": "a calculated one from the Alexandria database"}, "values": {"bulk_modulus_GPa": 42.4, "shear_modulus_GPa": 10.1, "young_modulus_GPa": 28.0, "poisson_ratio": 0.39, "elastically_stable": true, "elastic_constants_GPa": {"C11": 58.0, "C12": 39.3, "C13": 39.2, "C33": 41.7, "C44": 16.3, "C66": 11.6}, "density_g_per_cm3": 3.89, "hydrostatic_bulk_modulus_GPa": 41.2, "bulk_modulus_bounds_GPa": [41.2, 43.7], "shear_modulus_bounds_GPa": [8.6, 11.5], "universal_anisotropy_index": 1.7, "bulk_over_shear_modulus": 4.21, "young_moduli_along_x_y_z_GPa": [20.9, 20.9, 10.1], "linear_compressibilities_along_x_y_z_per_TPa": [2.54, 2.54, 19.2], "longitudinal_sound_speed_km_per_s": 3.79, "transverse_sound_speed_km_per_s": 1.61, "mean_sound_speed_km_per_s": 1.82, "debye_temperature_K": 189, "minimum_lattice_thermal_conductivity_W_per_m_K": 0.47}, "ground_state": {"method": "r²SCAN", "program": "dft", "energy_above_hull_meV_per_atom": 6, "magnetic_order": "none"}, "run_times": {"this_property": ["r²SCAN relaxation in a fixed cell for the elastic constants, 2 runs (8 atoms, 5×5×5 k-mesh): 11 s (5 steps) and 36 s (8 steps) on 16 vCPUs (Intel Xeon).", "r²SCAN relaxation in a fixed cell for the elastic constants, 3 runs (8 atoms, 5×5×5 k-mesh): from 13 s (1 step) to 44 s (5 steps) on 4 vCPUs (Intel Xeon), summing to 1.7 min.", "Together these used 19 vCPU-minutes."]}}